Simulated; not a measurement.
{"formula": "Fe2Pd3Pt2", "space_group": "C2/m", "property": "orbital make-up of the electronic states", "method": {"name": "r²SCAN, with Löwdin's projections of the states", "program": "our DFT code", "known_error": "In our tests on 61 crystals, our DFT code and VASP agreed within 0.05 eV on a centre and 1 point on a share nine times in ten, but another choice of orbitals often changes a share by 10 to 60% of itself, and typically moves a centre by 0.1 eV, or by 0.3 for an early metal's d and 0.7 for a metal's p."}, "notes": ["Our DFT code projects the states on free atoms' orbitals, made orthogonal by Löwdin's method, and our own script averages over energy, so counts and shares are approximate.", "A shell's centre is the mean energy of the middle 80% of its filled states, over all its element's atoms, and its marks are the means around their 10% and 90% points. Its count includes its share of the bonds, so a formally empty shell has one too.", "Energies are from the Fermi level, and states are counted down to −12 eV. A shell may have gaps between its marks, so its centre is a mean and needn't be a level. Weight in a distant band can pull a mark far out, and the centre too.", "Densities of states are of both spins, and are converged to about 5%, except beside narrow peaks and in dips. Those at the Fermi level are averaged over about 0.1 eV, so beside a steep edge they take in its tail.", "The rest of the states lies in shells that aren't named, such as most elements' outer s, or in no orbital, as between the atoms. Most metals' empty p shells aren't projected on, so their neighbours' counts and shares take in part of that weight.", "These states are calculated without spin–orbit coupling, which would split Pt 5d.", "The remaining notes are on the crystal's structure and ground state.", "r²SCAN puts the magnetic metals Cr, Fe and Co too low in energy beside many of their compounds, so one that has been made can seem unstable, most of all where that element is among its competing phases.", "r²SCAN can give a metal moments that are too large, or that the real one lacks, and can choose the wrong order."], "values": {"filled_shells": {"Fe 3d": {"electrons_per_atom": 6.4, "centre_eV": -3.89, "lower_mark_eV": -5.7, "upper_mark_eV": -1.2}, "Pd 4d": {"electrons_per_atom": 9.3, "centre_eV": -3.05, "lower_mark_eV": -5.4, "upper_mark_eV": -1.0}, "Pt 5d": {"electrons_per_atom": 9.1, "centre_eV": -3.37, "lower_mark_eV": -5.5, "upper_mark_eV": -1.1}}, "states_at_the_fermi_level_per_eV_per_atom": 0.56, "mean_states_per_eV_per_atom_in_ranges_from_the_fermi_level": {"−1.5 to 0 eV": 1.02, "−0.3 to 0 eV": 0.62, "0 to 0.3 eV": 0.55, "0 to 1.5 eV": 0.89}, "shares_at_the_fermi_level_percent": {"Fe 3d": 36, "Pd 4d": 27, "Pt 5d": 18, "the rest": 19}, "states_at_the_fermi_level_per_eV_per_atom_of_its_element": {"Fe 3d": 0.71, "Pd 4d": 0.36, "Pt 5d": 0.35}}, "structure": {"cell": {"a": 8.479, "b": 3.907, "c": 6.256, "beta": 101.67}, "sites": [["Fe", "4i", 0.2925, 0, 0.8396], ["Pd", "2a", 0, 0, 0], ["Pd", "4i", 0.1395, 0, 0.4306], ["Pt", "4i", 0.4117, 0, 0.2579]], "relaxed_in": "r²SCAN", "starting_structure": "a calculated one from the Alexandria database"}, "ground_state": {"method": "r²SCAN", "program": "our DFT code", "energy_above_hull_meV_per_atom": 10, "magnetic_order": "ferromagnetic"}, "notes_on_the_results": {"notes": ["Within 1.5 eV of the Fermi level the density of states, per eV and atom and averaged over about 0.1 eV, is highest (1.72) at the lower end of that range. Within 1.5 eV of the Fermi level it is lowest (0.55) at +0.05 eV."]}, "run_times": {"this_property": ["Our DFT code, r²SCAN single point with density of states (7 atoms, 600 k-points, 3,971-point k-mesh for the density of states, spin-polarised): 79 s on 16 vCPUs (AMD EPYC)."]}}